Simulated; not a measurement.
{"material": "amorphous AlN", "defect": "Sn in place of Al", "method": "These results are calculated by density functional theory, in the hybrid HSE06 unless a key names another functional. The film is modelled by 6 periodic cells, with no surface, which were chosen from 12 for a low energy and a wide gap. First the learned potential PET-MAD-S 1.6 quenched them from the melt at about 100 K/ps, with springs to keep hot anions from pairing. r²SCAN then aged each by keeping whichever of over 100 local disturbances lowered it, and r²SCAN+rVV10 relaxed it to zero stress. Plain r²SCAN then relaxed its atoms once more. Each site is a random Al atom of a cell. The film only relaxes about the defect, and isn't melted or annealed with it, so an impurity that was there during growth may be bonded otherwise. Our plane-wave PAW DFT code relaxed each charge at fixed volume and spin, first in r²SCAN (500 eV) from distorted starts and from the neighbouring charges' structures, and then in HSE06 (450 eV) from the best of those, at the k-point (¼, ¼, ¼), with Γ too for the band edges. Spin–orbit coupling and zero-point motion are left out. Charged cells have Kumagai and Oba's correction, and vertical levels that of Gake et al., both in our own code, with the film's dielectric constants from perturbation theory in r²SCAN, at Γ in one to three of its cells.", "known_error": "In our tests, mostly on vacancies, H and main-group guests in oxides and nitrides, a site's thermodynamic level in HSE06 moved by 0.05 eV in VASP at the same structures (root mean square), by 0.2 in a cell four times as large, and by 0.2 with 60% more starts, which moved a mean of six sites by 0.1. Most hardly moved, and a few by 1 eV or more. Those starts moved HSE06's vertical levels by 0.4 eV, and formation energies in both HSE06 and r²SCAN by 0.2, apart from two sites in Si₃N₄. Where we compared them, HSE06's gaps of such cells lay from about 1.5 eV under measured ones (SiO₂ and AlN) to about 1 over (Nb₂O₅), so whether a level near an edge is in a real film's gap isn't settled.", "check_against_measurements": "We found no measured level of an identified defect in an amorphous nitride. In HSE06, eleven vertical levels in amorphous oxides were 0.9 eV from measured absorption, photoemission and detrapping energies (root mean square), which misses our bar of 0.6, though an absorption also has the attraction that these leave out. The error in a change was 1.2 eV, against 2.1 for predicting none. HSE06's thermodynamic levels in two silicate glasses failed against redox potentials in melts: under 80% of pairs were in order, and changes were worse than predicting none. A melt compensates each charge and these cells don't, and the errors follow the defect's charge, by about 1 eV for each unit.", "definitions": "A level is the Fermi level at which two relaxed charges are equal in energy, whatever barrier lies between them. A vertical level keeps the atoms of its first charge, and has no attraction between electron and hole. Each method's edges are its own highest filled and lowest empty levels of the same cell with nothing added. They can be tail states, and they and the film's own traps can lie on the miscoordinated atoms that a fast quench leaves. U is the level at which a charge gains an electron less that at which it loses one. It is given only at sites where every carrier is on or beside the defect, and the spin on the Sn changes in both steps with no bond between anions made or broken, so its mean needn't be the difference of the mean levels. A carrier counts as spread if under about half of it lies in a sphere of 15 atoms' volume. So small a cell can't hold a shallow, hydrogen-like state. A state with no unpaired electron is spin-restricted. Each method has its own state of each charge, which is the lowest that it found, except that one with a spread carrier has to be 0.7 eV lower to count, and one with a carrier trapped elsewhere 0.5 eV. Charges that weren't tried can be lower, as the film itself can trap further carriers. A bond is any contact within 0.45 Å of the covalent radii's sum that no third atom bridges at over 80°. Formation energies have the Fermi level at the method's own valence edge, and exchange atoms with grey Sn and fcc Al. They leave out what the glass itself gained, where undoing the defect shows a gain. If the Sn held all the change, its formal valence would be the charge plus 3. An atom's spin or share is that in its Voronoi cell.", "charges_tried": ["+1", "0", "−1"], "site": "1 of 6", "place_angstrom": [0.71, 2.56, 0.64], "bonds_of_the_Al_that_was_there_in_r2scan": "N at 1.87, N at 1.93, N at 1.99, N at 2.01 Å", "the_host_cells_atoms_by_number_of_bonds_in_r2scan": {"Al": {"3": 3, "4": 49, "5": 2}, "N": {"3": 2, "4": 51, "5": 1}}, "structure_before_relaxing_made_from_the_r2scan_host": {"lattice_angstrom": [[10.972, -0.127, -0.09], [-0.129, 10.337, -0.141], [-0.092, -0.14, 10.443]], "positions_angstrom": {"Al1": [5.47, 5.63, 4.34], "Al2": [7.01, 1.34, 4.86], "Al3": [6.74, 2.03, 1.72], "Al4": [10.19, 6.32, 4.29], "Al5": [3.84, 8.6, 9.27], "Al6": [10.75, 4.83, 9.37], "Al7": [0.8, 8.57, 9.4], "Al8": [9.38, 4.44, 1.67], "Al9": [1.65, 6.93, 5.14], "Al10": [2.84, 5.23, 2.66], "Al11": [7.05, 6.81, 0.55], "Al12": [7.99, 4.62, 7.83], "Al13": [0.64, 9.15, 3.95], "Al14": [5.4, 4.92, 1.94], "Al15": [9.89, 7.21, 7.39], "Al16": [7.62, 1.52, 7.86], "Al17": [5.3, 0.27, 7.46], "Al18": [8.82, 9.22, 3.79], "Al19": [3.38, 9.88, 4.87], "Al20": [5.1, 5.78, 8.97], "Al21": [0.51, 3.76, 3.93], "Al22": [2.85, 6.71, 0.05], "Al23": [5.67, 0.58, 10.02], "Al24": [2.01, 1.23, 3.03], "Al25": [10.78, 9.93, 0.9], "Al26": [3.81, 2.55, 0.87], "Al27": [4.61, 7.52, 6.63], "Al28": [10.83, 4.55, 6.49], "Al29": [7.0, 8.49, 8.48], "Al30": [8.34, 4.03, 4.35], "Al31": [1.98, 2.13, 6.27], "Al32": [9.34, 7.15, -0.18], "Al33": [4.79, 7.89, 2.25], "Al34": [5.08, 0.34, 2.57], "Al35": [6.36, 3.67, 9.68], "Al36": [7.57, 9.3, 1.2], "Al37": [2.52, 3.76, 8.76], "Al38": [2.58, 9.75, 1.14], "Al39": [0.64, 7.19, 1.79], "Al40": [4.37, 2.76, 3.86], "Al41": [7.81, 6.54, 2.83], "Al42": [3.14, 4.66, 5.68], "Al43": [10.6, 0.41, 8.47], "Al44": [9.1, 2.41, 10.29], "Al45": [0.74, 9.64, 6.51], "Al46": [8.67, 9.6, 6.28], "Al47": [2.26, 6.15, 7.94], "Al48": [7.73, 6.75, 5.73], "Al49": [2.4, 0.83, 9.16], "Al50": [5.85, 8.85, 4.79], "Al51": [9.99, 1.54, 5.62], "Al52": [9.47, 1.6, 2.7], "Al53": [5.18, 3.38, 6.76], "N54": [8.71, 6.1, 1.23], "N55": [3.77, 8.3, 0.71], "N56": [3.51, 0.99, 1.84], "N57": [4.13, 0.13, 9.01], "N58": [1.88, 8.89, 5.3], "N59": [8.19, 7.98, 7.05], "N60": [5.94, 7.04, 5.39], "N61": [6.19, 1.79, 6.59], "N62": [10.28, 0.98, 10.23], "N63": [6.8, 0.02, 8.61], "N64": [6.06, 4.54, 7.99], "N65": [1.33, 0.89, 7.56], "N66": [0.32, 3.02, 5.7], "N67": [9.24, 0.91, 7.22], "N68": [8.5, 4.9, 6.07], "N69": [7.76, 8.08, 10.09], "N70": [6.0, 5.39, 0.2], "N71": [1.4, 10.07, 10.19], "N72": [8.68, 7.36, 4.2], "N73": [1.93, 4.93, 4.28], "N74": [0.96, 4.72, 8.14], "N75": [0.52, 7.38, 3.55], "N76": [1.17, 9.91, 2.4], "N77": [2.24, 7.64, 8.94], "N78": [10.5, 3.85, 0.26], "N79": [7.4, 9.87, 4.85], "N80": [2.93, 1.44, 4.68], "N81": [0.0, 6.48, 6.11], "N82": [4.41, 6.22, 2.89], "N83": [2.27, 2.5, 10.09], "N84": [6.92, 4.95, 3.31], "N85": [10.84, 8.04, 0.34], "N86": [8.68, 2.14, 4.41], "N87": [3.38, 5.31, 9.24], "N88": [8.44, 2.71, 1.56], "N89": [4.63, 9.35, 6.15], "N90": [3.94, 3.73, 2.26], "N91": [9.92, 4.64, 3.47], "N92": [5.26, 7.59, 8.43], "N93": [9.4, 5.9, 8.72], "N94": [4.79, 4.11, 5.09], "N95": [5.9, 1.79, 3.42], "N96": [3.23, 3.27, 7.09], "N97": [8.01, 3.02, 8.94], "N98": [3.1, 6.41, 6.32], "N99": [10.26, 9.9, 5.0], "N100": [9.12, 10.03, 2.12], "N101": [0.51, 2.34, 2.6], "N102": [4.54, 9.26, 3.49], "N103": [6.39, 0.22, 1.23], "N104": [1.79, 5.93, 1.28], "N105": [6.67, 7.82, 2.07], "N106": [5.6, 2.51, 0.18], "N107": [10.71, 8.84, 7.85], "Sn108": [0.71, 2.56, 0.64]}}, "gap_in_hse06_ev": 3.72, "gap_in_r2scan_ev": 2.96, "levels": [{"charges": "+1/0", "above_valence_edge_in_hse06_ev": 2.72, "below_conduction_edge_in_hse06_ev": 1.0, "above_valence_edge_in_r2scan_ev": 2.04}, {"charges": "0/−1", "above_valence_edge_in_hse06_ev": 2.57, "below_conduction_edge_in_hse06_ev": 1.15, "above_valence_edge_in_r2scan_ev": 2.01}, {"charges": "+1/−1", "above_valence_edge_in_hse06_ev": 2.65, "below_conduction_edge_in_hse06_ev": 1.08, "above_valence_edge_in_r2scan_ev": 2.03}], "vertical_levels": [{"from_charge": "+1", "to_charge": "0", "above_valence_edge_in_hse06_ev": 3.77, "below_conduction_edge_in_hse06_ev": -0.04, "notes_on_hse06": ["Here it lies within the conduction band."]}, {"from_charge": "0", "to_charge": "+1", "above_valence_edge_in_hse06_ev": 1.57, "below_conduction_edge_in_hse06_ev": 2.16}, {"from_charge": "0", "to_charge": "−1", "above_valence_edge_in_hse06_ev": 3.72, "below_conduction_edge_in_hse06_ev": 0.0}, {"from_charge": "−1", "to_charge": "0", "above_valence_edge_in_hse06_ev": 1.17, "below_conduction_edge_in_hse06_ev": 2.55}], "u_by_charge_in_hse06_ev": {"0": -0.15}, "states_in_hse06": [{"charge": "+1", "unpaired_electrons": 0, "lowest_of_the_charges_tried_at_fermi_levels": "below 2.65 eV", "formation_energy_in_r2scan_ev": 2.2, "correction_included_in_hse06_ev": 0.37, "bonds_of_the_added_Sn": "N at 2.04, N at 2.04, N at 2.11, N at 2.14 Å", "unpaired_electrons_tried_in_either_method": [0], "starts": {"HSE06": 1, "r²SCAN": 7}, "largest_force_ev_per_angstrom": 0.034, "relaxed_positions_of_atoms_that_moved_over_0.15_angstrom": {"N83": [2.43, 2.5, 10.0]}}, {"charge": "0", "unpaired_electrons": 1, "carriers": "on or beside the defect", "formation_energy_in_r2scan_ev": 4.24, "bonds_of_the_added_Sn": "N at 2.08, N at 2.16, N at 2.24, N at 2.34 Å", "atoms_with_most_spin": [{"atom": "Sn108", "spin": 0.3}, {"atom": "N101", "spin": 0.25, "from_the_added_atom_angstrom": 2.3, "bonds": "Al at 1.89, Al at 1.93, Al at 1.94, Sn at 2.34 Å"}, {"atom": "N83", "spin": 0.17, "from_the_added_atom_angstrom": 2.2, "bonds": "Al at 1.81, Al at 1.87, Al at 1.88, Sn at 2.16 Å"}], "unpaired_electrons_tried_in_either_method": [1], "starts": {"HSE06": 1, "r²SCAN": 13}, "largest_force_ev_per_angstrom": 0.024, "relaxed_positions_of_atoms_that_moved_over_0.15_angstrom": {"N83": [2.53, 2.48, 9.89], "N101": [0.32, 2.22, 2.99], "Sn108": [0.9, 2.53, 0.74]}}, {"charge": "−1", "unpaired_electrons": 0, "carriers": "on or beside the defect", "lowest_of_the_charges_tried_at_fermi_levels": "above 2.65 eV", "formation_energy_in_r2scan_ev": 6.25, "correction_included_in_hse06_ev": -0.01, "bonds_of_the_added_Sn": "N at 2.13, N at 2.13, N at 2.30, Al at 2.75 Å", "other_minima": [{"uncorrected_energy_over_this_in_hse06_ev": 0.76, "unpaired_electrons": 2, "carriers": "some trapped elsewhere in the film"}], "unpaired_electrons_tried_in_either_method": [0, 2], "starts": {"HSE06": 2, "r²SCAN": 20}, "largest_force_ev_per_angstrom": 0.015, "relaxed_positions_of_atoms_that_moved_over_0.15_angstrom": {"Al6": [10.93, 4.95, 9.59], "Al21": [0.4, 3.74, 4.19], "Al24": [1.83, 1.28, 3.08], "Al28": [10.87, 4.64, 6.72], "Al51": [10.09, 1.59, 5.46], "Al52": [9.37, 1.57, 2.88], "N66": [0.29, 3.17, 5.99], "N74": [1.05, 4.83, 8.28], "N83": [2.55, 2.49, 9.89], "N86": [8.54, 2.19, 4.52], "N101": [0.12, 1.99, 3.6], "Sn108": [0.97, 2.47, 0.75]}}]}